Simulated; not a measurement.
{"formula": "TmNiC2", "space_group": "Amm2", "property": "pair of antisites", "of": {"defect": "Ni and Tm on each other's sites", "charge": 0}, "method": {"name": "r²SCAN supercell, relaxed in a fixed cell", "program": "our DFT code", "known_error": "It wasn't checked against measurement; in our tests larger cells changed it by up to 0.52 eV, and may change it by more where the two atoms aren't neighbours or leave their sites."}, "notes": ["Two nearby atoms of unlike elements, from among Ni and Tm, were exchanged in a supercell of 72 atoms that repeats every 9.8 Å, and all atoms were relaxed in the fixed cell.", "The remaining notes are on the crystal's structure and ground state.", "Tm is calculated as trivalent, with its 4f electrons held in the core, so their moment and levels are left out. Its PAW file is pslibrary's, regenerated with an added f projector that was set by agreement with VASP."], "structure": {"cell": {"a": 3.496, "b": 4.463, "c": 5.932}, "sites": [["Tm", "2a", 0, 0, 0], ["Ni", "2b", 0.5, 0, 0.3909], ["C", "4e", 0.5, 0.1535, 0.7005]], "relaxed_in": "r²SCAN", "starting_structure": "a calculated one from the Materials Project"}, "values": {"energy_to_exchange_two_nearby_atoms_eV": 6.97}, "ground_state": {"method": "r²SCAN", "program": "our DFT code", "energy_above_hull_meV_per_atom": 0, "magnetic_order_without_4f_moments": "none"}, "repeats": [{"of": "a swap", "report": ["Swap, by VASP in r²SCAN, with the atoms where our DFT code left them: 6.95 eV.", "It ran on the relaxation's k-points, where it gave 6.94 eV, and takes the first calculation's correction for finer ones. Its own bands weren't checked for crowding by electrons or holes.", "The repeat keeps the first calculation's atoms and supercell, so it doesn't show whether a lower form was missed, or test the supercell's size.", "The f projector that our DFT code uses for Tm was set by agreement with VASP, so the two codes aren't wholly independent here."]}], "notes_on_the_results": {"notes": ["The cheapest pair that stays exchanged is Ni–Tm (4.01 Å), whose exchange takes 6.97 eV.", "The mean distance to the atoms that were nearest to each site goes from 1.94 to 2.33 Å with Tm on Ni's site (4 C) and from 2.60 to 2.62 Å with Ni on Tm's site (8 C, which end at 1.96 to 3.33 Å). Those atoms are each site's nearest before the swap, and needn't be so afterwards. The distances that shorten by 0.4 Å or more, to under 3.6 Å, are 1 Tm–Tm from 4.01 to 3.29 Å, 1 Ni–Tm from 3.50 to 2.83 Å, 1 Ni–Tm from 3.71 to 2.90 Å, 3 C–Ni from 2.61 to 1.99 Å, 2 C–Tm from 4.01 to 2.84 Å, 2 C–Ni from 3.60 to 2.87 Å and 6 more, which may include new bonds. In all, 1 Ni, 1 Tm and 2 C move by 0.8 to 0.9 Å.", "A learned potential (PET-OMat) gave DFT its first guess, and found no other low minimum by pushing the atoms around this pair, leaving aside any in which it goes back. Ni–Tm (2.90 Å) doesn't count, since on relaxing one of the two atoms goes back to its own site. But the exchange of Ni–Tm (2.90 Å) then leaves another defect, with an atom of Ni 2.4 Å from the nearest Ni site. That takes only about 3.1 eV, on the relaxation's k-points and with no further check, so the crystal may disorder more easily than its swap suggests."]}, "run_times": {"this_property": ["The learned potential PET-OMat, relaxations of a supercell with an antisite pair, 2 runs (72 atoms, 1 defect position): 48 s to 1.8 min each on 16 vCPUs (AMD EPYC).", "Our DFT code, r²SCAN relaxation in a fixed cell, 3 runs (72 atoms, 3×3×3 k-mesh): from 80 s (6 steps) to 3.5 min (19 steps) on 16 vCPUs (AMD EPYC), summing to 7.0 min.", "Our DFT code, r²SCAN single point, 7 runs: from 17 s (4 atoms, 3,240 k-points) to 6.2 min (72 atoms, 180 k-points) on 16 vCPUs (AMD EPYC), summing to 20 min.", "Our DFT code, r²SCAN single point (4 atoms, 486 k-points): 16 s on 4 vCPUs (AMD EPYC).", "Together these used 8.0 vCPU-hours.", "Its runs, timed or not, include those on the perfect crystal."]}}